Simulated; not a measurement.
{"series": "The In–Mg system: Hall coefficients", "what_changes": "the structure, and the share of Mg where the formulas differ", "about": "These values are gathered from the members' own records, and the series may have further members that aren't given here. A pair of members is compared in the methods that have both. The methods disagree on it if two put it in opposite orders, each by more than any stated margin, and it's otherwise too close to tell if one is within that margin. Signs are counted likewise. A percentage is null where the mean size is within the margin. Agreement between methods doesn't show that they're right.", "quantities": [{"quantity": "the mean weak-field Hall coefficient at 295 K, for equal mean free paths, in 1e-10 m³/C", "methods_and_checks": ["Plane-wave PAW DFT, on perfect crystals at zero pressure, some of which may really be disordered, or stable only at another pressure or temperature. The main method is r²SCAN. Every method takes the main one's 0 K lattice. The transport is semiclassical, and the scattering isn't calculated: all states are assumed to have equal paths. The mean is a third of the Hall tensor's trace, and is negative for electrons. Our Hall coefficients missed their lab check, which was fixed beforehand for equal paths. In 15 nonmagnetic compounds at room temperature, two of them silicides and none an aluminide, the main method's differed from the measured ones by a median 59%, with one sign wrong, and 5 of 14 elements' signs were wrong too. For equal times the compounds' differed by 57%, with no sign wrong. With the phonons' own scattering they differed by 39%, with no sign wrong, in the 14 that gave a value. Most of the measurements are of films or were read off figures, and three doubtful ones were left out. Other studies of three of our worst misses, which we looked for only afterwards, differ from those used by up to tenfold and lie nearer to ours, so these figures may overstate our errors up to twofold."], "members": [{"member": "MgIn3 (Pm-3m)", "note": "The mean Hall coefficient's sign depends on the scattering: r²SCAN's for equal paths is the opposite of that for equal times and the phonons' own scattering in RPBE, and so may be wrong. In r²SCAN its bands' parts of the mean Hall coefficient for equal paths nearly cancel, so unequal scattering could change even its sign.", "r²SCAN": 0.151, "PBEsol": 0.307, "LAK": 0.466, "HSE06": 0.354, "r²SCAN with spin–orbit coupling": 0.158}, {"member": "MgIn (P4/mmm)", "note": "The mean Hall coefficient's sign depends on the scattering: r²SCAN's for equal paths is the opposite of that for the phonons' own scattering in RPBE, and so may be wrong. In r²SCAN its bands' parts of the mean Hall coefficient for equal paths nearly cancel, so unequal scattering could change even its sign.", "r²SCAN": -0.117, "PBEsol": -0.267, "LAK": -0.218, "HSE06": -0.246, "r²SCAN with spin–orbit coupling": -0.27}, {"member": "Mg5In2 (Ibam)", "note": "In r²SCAN its bands' parts of the mean Hall coefficient for equal paths nearly cancel, so unequal scattering could change even its sign.", "r²SCAN": -0.345, "PBEsol": -0.576, "LAK": -0.213, "HSE06": -0.85, "r²SCAN with spin–orbit coupling": -0.959}, {"member": "Mg3In (P6_3/mmc)", "note": "In HSE06 the program warned of a possible lower state, with a gap or unpaired spins, though true metals can get that warning too. None was searched for. The mean Hall coefficient's sign depends on the scattering: r²SCAN's for equal paths is the opposite of that for equal times, and so may be wrong.", "r²SCAN": -1.23, "PBEsol": -1.85, "LAK": -1.13, "HSE06": -1.85, "r²SCAN with spin–orbit coupling": -1.57}, {"member": "Mg3In (Pm-3m)", "note": "The mean Hall coefficient's sign depends on the scattering: r²SCAN's for equal paths is the opposite of that for the phonons' own scattering in RPBE, and so may be wrong. In r²SCAN its bands' parts of the mean Hall coefficient for equal paths nearly cancel, so unequal scattering could change even its sign.", "r²SCAN": 0.149, "PBEsol": -0.038, "LAK": 0.165, "HSE06": 0.082, "r²SCAN with spin–orbit coupling": 0.03}, {"member": "Mg3In (R-3m)", "note": "In HSE06 the program warned of a possible lower state, with a gap or unpaired spins, though true metals can get that warning too. None was searched for. In r²SCAN its bands' parts of the mean Hall coefficient for equal paths nearly cancel, so unequal scattering could change even its sign.", "r²SCAN": 0.312, "PBEsol": -0.195, "LAK": 0.467, "HSE06": 0.09, "r²SCAN with spin–orbit coupling": 0.077}], "agreement": {"margin": 0.05, "all methods": {"on_each_member's_sign": {"agree": 4, "disagree": 1, "too_close_to_tell": 1}, "on_each_pair's_order": {"agree": 11, "disagree": 2, "too_close_to_tell": 2}}, "PBEsol against r²SCAN": {"on_each_member's_sign": {"agree": 4, "disagree": 1, "too_close_to_tell": 1}, "on_each_pair's_order": {"agree": 12, "disagree": 2, "too_close_to_tell": 1}, "mean_difference": -0.257, "mean_absolute_difference_as_percent_of_the_mean_size": 80.3, "mean_absolute_difference_in_changes_between_members_as_percent_of_their_mean_size": 52.8}, "LAK against r²SCAN": {"on_each_member's_sign": {"agree": 6, "disagree": 0}, "on_each_pair's_order": {"agree": 12, "disagree": 0, "too_close_to_tell": 3}, "mean_difference": 0.103, "mean_absolute_difference_as_percent_of_the_mean_size": 35.5, "mean_absolute_difference_in_changes_between_members_as_percent_of_their_mean_size": 26.7}, "HSE06 against r²SCAN": {"on_each_member's_sign": {"agree": 6, "disagree": 0}, "on_each_pair's_order": {"agree": 12, "disagree": 1, "too_close_to_tell": 2}, "mean_difference": -0.223, "mean_absolute_difference_as_percent_of_the_mean_size": 75.8, "mean_absolute_difference_in_changes_between_members_as_percent_of_their_mean_size": 58.3}, "r²SCAN with spin–orbit coupling against r²SCAN": {"on_each_member's_sign": {"agree": 5, "disagree": 0, "too_close_to_tell": 1}, "on_each_pair's_order": {"agree": 12, "disagree": 1, "too_close_to_tell": 2}, "mean_difference": -0.242, "mean_absolute_difference_as_percent_of_the_mean_size": 63.7, "mean_absolute_difference_in_changes_between_members_as_percent_of_their_mean_size": 40.7}}}, {"quantity": "the mean weak-field Hall coefficient at 295 K, for equal relaxation times, in 1e-10 m³/C", "methods_and_checks": ["Plane-wave PAW DFT, on perfect crystals at zero pressure, some of which may really be disordered, or stable only at another pressure or temperature. The main method is r²SCAN. Every method takes the main one's 0 K lattice. The transport is semiclassical, and the scattering isn't calculated: all states are assumed to have equal times. The mean is a third of the Hall tensor's trace, and is negative for electrons. Our Hall coefficients missed their lab check, which was fixed beforehand for equal paths. In 15 nonmagnetic compounds at room temperature, two of them silicides and none an aluminide, the main method's differed from the measured ones by a median 59%, with one sign wrong, and 5 of 14 elements' signs were wrong too. For equal times the compounds' differed by 57%, with no sign wrong. With the phonons' own scattering they differed by 39%, with no sign wrong, in the 14 that gave a value. Most of the measurements are of films or were read off figures, and three doubtful ones were left out. Other studies of three of our worst misses, which we looked for only afterwards, differ from those used by up to tenfold and lie nearer to ours, so these figures may overstate our errors up to twofold."], "members": [{"member": "MgIn3 (Pm-3m)", "note": "The mean Hall coefficient's sign depends on the scattering: r²SCAN's for equal paths is the opposite of that for equal times and the phonons' own scattering in RPBE, and so may be wrong. In r²SCAN its bands' parts of the mean Hall coefficient for equal paths nearly cancel, so unequal scattering could change even its sign.", "r²SCAN": -0.204, "PBEsol": -0.132, "LAK": -0.046, "HSE06": -0.107, "r²SCAN with spin–orbit coupling": -0.226}, {"member": "MgIn (P4/mmm)", "note": "The mean Hall coefficient's sign depends on the scattering: r²SCAN's for equal paths is the opposite of that for the phonons' own scattering in RPBE, and so may be wrong. In r²SCAN its bands' parts of the mean Hall coefficient for equal paths nearly cancel, so unequal scattering could change even its sign.", "r²SCAN": -0.105, "PBEsol": -0.208, "LAK": -0.129, "HSE06": -0.188, "r²SCAN with spin–orbit coupling": -0.222}, {"member": "Mg5In2 (Ibam)", "note": "In r²SCAN its bands' parts of the mean Hall coefficient for equal paths nearly cancel, so unequal scattering could change even its sign.", "r²SCAN": -0.921, "PBEsol": -1.15, "LAK": -0.746, "HSE06": -1.35, "r²SCAN with spin–orbit coupling": -1.35}, {"member": "Mg3In (P6_3/mmc)", "note": "In HSE06 the program warned of a possible lower state, with a gap or unpaired spins, though true metals can get that warning too. None was searched for. The mean Hall coefficient's sign depends on the scattering: r²SCAN's for equal paths is the opposite of that for equal times, and so may be wrong.", "r²SCAN": 0.063, "PBEsol": -0.579, "LAK": 0.084, "HSE06": -0.448, "r²SCAN with spin–orbit coupling": -0.095}, {"member": "Mg3In (Pm-3m)", "note": "The mean Hall coefficient's sign depends on the scattering: r²SCAN's for equal paths is the opposite of that for the phonons' own scattering in RPBE, and so may be wrong. In r²SCAN its bands' parts of the mean Hall coefficient for equal paths nearly cancel, so unequal scattering could change even its sign.", "r²SCAN": 0.392, "PBEsol": 0.037, "LAK": 0.43, "HSE06": 0.181, "r²SCAN with spin–orbit coupling": 0.046}, {"member": "Mg3In (R-3m)", "note": "In HSE06 the program warned of a possible lower state, with a gap or unpaired spins, though true metals can get that warning too. None was searched for. In r²SCAN its bands' parts of the mean Hall coefficient for equal paths nearly cancel, so unequal scattering could change even its sign.", "r²SCAN": 0.687, "PBEsol": 0.142, "LAK": 0.793, "HSE06": 0.378, "r²SCAN with spin–orbit coupling": 0.134}], "agreement": {"margin": 0.05, "all methods": {"on_each_member's_sign": {"agree": 3, "disagree": 1, "too_close_to_tell": 2}, "on_each_pair's_order": {"agree": 12, "disagree": 3}}, "PBEsol against r²SCAN": {"on_each_member's_sign": {"agree": 4, "disagree": 1, "too_close_to_tell": 1}, "on_each_pair's_order": {"agree": 12, "disagree": 3}, "mean_difference": -0.3, "mean_absolute_difference_as_percent_of_the_mean_size": 82.0, "mean_absolute_difference_in_changes_between_members_as_percent_of_their_mean_size": 50.2}, "LAK against r²SCAN": {"on_each_member's_sign": {"agree": 5, "disagree": 0, "too_close_to_tell": 1}, "on_each_pair's_order": {"agree": 14, "disagree": 1}, "mean_difference": 0.079, "mean_absolute_difference_as_percent_of_the_mean_size": 22.0, "mean_absolute_difference_in_changes_between_members_as_percent_of_their_mean_size": 14.7}, "HSE06 against r²SCAN": {"on_each_member's_sign": {"agree": 5, "disagree": 1}, "on_each_pair's_order": {"agree": 12, "disagree": 3}, "mean_difference": -0.241, "mean_absolute_difference_as_percent_of_the_mean_size": 69.1, "mean_absolute_difference_in_changes_between_members_as_percent_of_their_mean_size": 41.8}, "r²SCAN with spin–orbit coupling against r²SCAN": {"on_each_member's_sign": {"agree": 4, "disagree": 1, "too_close_to_tell": 1}, "on_each_pair's_order": {"agree": 14, "disagree": 0, "too_close_to_tell": 1}, "mean_difference": -0.271, "mean_absolute_difference_as_percent_of_the_mean_size": 68.5, "mean_absolute_difference_in_changes_between_members_as_percent_of_their_mean_size": 37.8}}}, {"quantity": "the mean weak-field Hall coefficient at 295 K, for the phonons' own scattering, in 1e-10 m³/C", "methods_and_checks": ["Plane-wave PAW DFT, on perfect crystals at zero pressure, some of which may really be disordered, or stable only at another pressure or temperature. The main method is r²SCAN. The linearised Boltzmann equation was solved at 295 K, at each functional's own 0 K lattice and without spin–orbit coupling, with harmonic phonons and their couplings from density-functional perturbation theory. It leaves out thermal expansion, anharmonicity, defects and all other scattering. The mean is a third of the Hall tensor's trace, and is negative for electrons. Our Hall coefficients missed their lab check, which was fixed beforehand for equal paths. In 15 nonmagnetic compounds at room temperature, two of them silicides and none an aluminide, the main method's differed from the measured ones by a median 59%, with one sign wrong, and 5 of 14 elements' signs were wrong too. For equal times the compounds' differed by 57%, with no sign wrong. With the phonons' own scattering they differed by 39%, with no sign wrong, in the 14 that gave a value. Most of the measurements are of films or were read off figures, and three doubtful ones were left out. Other studies of three of our worst misses, which we looked for only afterwards, differ from those used by up to tenfold and lie nearer to ours, so these figures may overstate our errors up to twofold."], "members": [{"member": "MgIn3 (Pm-3m)", "note": "In r²SCAN, PBEsol and RPBE the program puts the Hall tensor's numerical error at over 5%. With the phonons' scattering, the methods disagree on the mean Hall coefficient's sign.", "r²SCAN": 0.088, "PBEsol": 0.041, "RPBE": -0.099}, {"member": "MgIn (P4/mmm)", "note": "With the phonons' scattering, the methods disagree on the mean Hall coefficient's sign.", "r²SCAN": -0.163, "PBEsol": -0.162, "RPBE": 0.09}, {"member": "Mg3In (Pm-3m)", "note": "In PBEsol and RPBE the program puts the Hall tensor's numerical error at over 5%. With the phonons' scattering, the methods disagree on the mean Hall coefficient's sign.", "r²SCAN": 0.387, "PBEsol": 0.021, "RPBE": -0.147}], "agreement": {"margin": 0.05, "all methods": {"on_each_member's_sign": {"agree": 0, "disagree": 3}, "on_each_pair's_order": {"agree": 0, "disagree": 2, "too_close_to_tell": 1}}, "PBEsol against r²SCAN": {"on_each_member's_sign": {"agree": 1, "disagree": 0, "too_close_to_tell": 2}, "on_each_pair's_order": {"agree": 2, "disagree": 0, "too_close_to_tell": 1}, "mean_difference": -0.137, "mean_absolute_difference_as_percent_of_the_mean_size": 64.9, "mean_absolute_difference_in_changes_between_members_as_percent_of_their_mean_size": 66.7}, "RPBE against r²SCAN": {"on_each_member's_sign": {"agree": 0, "disagree": 3}, "on_each_pair's_order": {"agree": 0, "disagree": 2, "too_close_to_tell": 1}, "mean_difference": -0.156, "mean_absolute_difference_as_percent_of_the_mean_size": 152.7, "mean_absolute_difference_in_changes_between_members_as_percent_of_their_mean_size": 143.1}}}, {"quantity": "the transverse magnetoresistance at 295 K, in 10 T and for a path of 10 nm, in %", "methods_and_checks": ["Plane-wave PAW DFT, on perfect crystals at zero pressure, some of which may really be disordered, or stable only at another pressure or temperature. The main method is r²SCAN. Every method takes the main one's 0 K lattice. The transport is semiclassical, and the scattering isn't calculated: all states are assumed to have equal paths. It's a mean over three axes at right angles, and has no lab check."], "members": [{"member": "MgIn3 (Pm-3m)", "r²SCAN": 1.7, "PBEsol": 1.9, "LAK": 1.6, "HSE06": 1.8, "r²SCAN with spin–orbit coupling": 1.5}, {"member": "MgIn (P4/mmm)", "r²SCAN": 1.2, "PBEsol": 1.1, "LAK": 1.0, "HSE06": 1.2, "r²SCAN with spin–orbit coupling": 0.94}, {"member": "Mg5In2 (Ibam)", "r²SCAN": 4.7, "PBEsol": 5.4, "LAK": 5.1, "HSE06": 4.6, "r²SCAN with spin–orbit coupling": 4.3}, {"member": "Mg3In (P6_3/mmc)", "note": "In HSE06 the program warned of a possible lower state, with a gap or unpaired spins, though true metals can get that warning too. None was searched for.", "r²SCAN": 4.9, "PBEsol": 5.1, "LAK": 5.0, "HSE06": 4.8, "r²SCAN with spin–orbit coupling": 4.8}, {"member": "Mg3In (Pm-3m)", "r²SCAN": 2.4, "PBEsol": 2.4, "LAK": 2.4, "HSE06": 2.4, "r²SCAN with spin–orbit coupling": 2.2}, {"member": "Mg3In (R-3m)", "note": "In HSE06 the program warned of a possible lower state, with a gap or unpaired spins, though true metals can get that warning too. None was searched for.", "r²SCAN": 7.2, "PBEsol": 7.7, "LAK": 7.5, "HSE06": 7.1, "r²SCAN with spin–orbit coupling": 6.7}], "agreement": {"margin": 0.01, "all methods": {"on_each_member's_sign": {"agree": 6, "disagree": 0}, "on_each_pair's_order": {"agree": 14, "disagree": 1}}, "PBEsol against r²SCAN": {"on_each_member's_sign": {"agree": 6, "disagree": 0}, "on_each_pair's_order": {"agree": 14, "disagree": 1}, "mean_difference": 0.25, "mean_absolute_difference_as_percent_of_the_mean_size": 7.7, "mean_absolute_difference_in_changes_between_members_as_percent_of_their_mean_size": 13.1}, "LAK against r²SCAN": {"on_each_member's_sign": {"agree": 6, "disagree": 0}, "on_each_pair's_order": {"agree": 14, "disagree": 1}, "mean_difference": 0.0833, "mean_absolute_difference_as_percent_of_the_mean_size": 5.0, "mean_absolute_difference_in_changes_between_members_as_percent_of_their_mean_size": 10.3}, "HSE06 against r²SCAN": {"on_each_member's_sign": {"agree": 6, "disagree": 0}, "on_each_pair's_order": {"agree": 15, "disagree": 0}, "mean_difference": -0.0333, "mean_absolute_difference_as_percent_of_the_mean_size": 1.8, "mean_absolute_difference_in_changes_between_members_as_percent_of_their_mean_size": 3.3}, "r²SCAN with spin–orbit coupling against r²SCAN": {"on_each_member's_sign": {"agree": 6, "disagree": 0}, "on_each_pair's_order": {"agree": 15, "disagree": 0}, "mean_difference": -0.277, "mean_absolute_difference_as_percent_of_the_mean_size": 7.5, "mean_absolute_difference_in_changes_between_members_as_percent_of_their_mean_size": 6.3}}}]}